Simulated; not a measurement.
{"formula": "Y3Ni2Si2", "space_group": "Immm", "property": "Bader charges", "method": {"name": "r²SCAN, with Bader's analysis of the density", "program": "our DFT code", "known_error": "In our tests on over 100 crystals, our DFT code's and VASP's mean charges of an element differed by 0.01 e in the median, and by about 0.3 e at most, in perchlorates, where our DFT code's match a calculation with all the electrons."}, "notes": ["Sites are numbered by element in the order of the structure's list, and are given only where an element's atoms differ by 0.05 e or more.", "A Bader charge is not an oxidation state: in a salt it's usually smaller, and in an alloy it also counts how the atoms share the space.", "Our own script averages the atoms' charges, and gives any maximum of the density on a bond between two like atoms of a non-metal or metalloid to those atoms.", "Electrons between the atoms, as in an electride, count as an atom's unless the density has a maximum there."], "structure": {"cell": {"a": 4.054, "b": 4.139, "c": 16.788}, "sites": [["Y", "2a", 0, 0, 0], ["Y", "4j", 0.5, 0, 0.1802], ["Ni", "4i", 0, 0, 0.431], ["Si", "4j", 0.5, 0, 0.3635]], "relaxed_in": "r²SCAN", "starting_structure": "a calculated one from the Materials Project"}, "values": {"mean_charges_e": {"Y": 1.65, "Ni": -1.04, "Si": -1.43}, "charges_of_unlike_sites_e": {"Y1": 1.74, "Y2": 1.6}, "mean_basin_volumes_Å3": {"Y": 16.4, "Ni": 18.9, "Si": 27.0}}, "ground_state": {"method": "r²SCAN", "program": "our DFT code", "energy_above_hull_meV_per_atom": 32, "magnetic_order": "none"}, "run_times": {"this_property": ["Our DFT code, r²SCAN single point with Bader charges (7 atoms, 576 k-points): 36 s on 4 vCPUs (Intel Xeon)."]}}